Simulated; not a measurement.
{"formula": "CaMgPt2Al", "space_group": "I-4m2", "property": "plasma frequency and Fermi velocity", "method": {"name": "r²SCAN", "program": "The DFT code and BoltzTraP2 26.3.1", "known_error": "In our tests on 28 metals, its plasma frequencies missed the measured ones by 13% in the median and were mostly too high, most of all in the magnets Fe and FeSn, at 1.7 and 2.6 times the measured."}, "notes": ["BoltzTraP2 interpolated the bands from 187 irreducible k-points. The sums over the Fermi surface are at 300 K, without spin–orbit coupling. The plasma frequency is Drude's, unscreened. All electrons are taken to have one mean free path λ, which isn't calculated. Correlations that make electrons heavier are left out."], "structure": {"cell": {"a": 4.105, "c": 11.54}, "sites": [["Ca", "2a", 0, 0, 0], ["Mg", "2c", 0, 0.5, 0.25], ["Pt", "4e", 0, 0, 0.385], ["Al", "2d", 0, 0.5, 0.75]], "relaxed_in": "r²SCAN", "starting_structure": "a calculated one from the Alexandria database"}, "values": {"plasma_frequency_eV": 5.54, "rms_fermi_velocity_1e5_m_per_s": 7.9, "resistivity_times_mean_free_path_1e-16_ohm_m2": 13.4, "lowest_plasma_frequency_eV": 5.24, "highest_plasma_frequency_eV": 6.09, "resistivity_times_mean_free_path_along_best_axis_1e-16_ohm_m2": 11.9, "resistivity_times_mean_free_path_along_worst_axis_1e-16_ohm_m2": 14.2}, "ground_state": {"method": "r²SCAN", "program": "dft", "energy_above_hull_meV_per_atom": 35, "magnetic_order": "none"}, "notes_on_the_results": {"notes": ["The plasma frequency is 5.24 eV in the ab plane and 6.09 along c, with a root mean square of 5.54. On their own k-mesh, these sums have 0.37 states per eV and atom at the Fermi level.", "The resistivity times λ is 14.2 × 10⁻¹⁶ Ω m² in the ab plane and 11.9 along c, with a harmonic mean of 13.4."]}, "run_times": {"this_property": ["r²SCAN single point with band energies, 3 runs (5 atoms, 512 k-points): from 11 s (bands at 87 k-points) to 17 s (bands at 320 k-points) on 4 vCPUs (AMD EPYC), summing to 44 s.", "BoltzTraP2, band interpolation and Boltzmann transport, 2 runs (5 atoms, 4 bands): 11 s (87 irreducible k-points) and 14 s (187 irreducible k-points) on 4 vCPUs (AMD EPYC).", "Together these used 4.6 vCPU-minutes."]}}